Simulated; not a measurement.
{"material": "amorphous Ti₈₁Nb₁₉ oxide", "family": "optical oxide films and glasses", "design": {"base": "Ti", "second": "Nb", "second_percent": 19, "third": null, "third_percent": 0, "fourth": null, "fourth_percent": 0}, "nominal_atomic_percent": {"Nb": 6.14, "O": 67.69, "Ti": 26.17}, "method": "The learned potential PET-MAD-S 1.6 cooled 6 melts of about 99 atoms (starting temperature 2800 to 3300 K) at 61 to 73 K/ps, with its pressure corrected to DFT's, to 45% of their starting temperature, and then to 300 K in a few ps. r²SCAN+rVV10 then relaxed each glass's atoms and volume at 0 K. Springs kept the hot anions from pairing. So fast a quench leaves more disorder than a real glass has, and the composition may really crystallise or unmix. VASP then calculated the cells in r²SCAN+rVV10 at one k-point, without spin. A cell counts as relaxed if no force is over 0.15 eV/Å. A learned potential proposes how the ions follow a strain or a field, and directions in which it slides are pinned. That can leave one cell's modulus a fifth too high. The moduli are Voigt's averages, an upper bound. Neighbours are counted within 1.32 times the cation's usual distance to its three nearest anions, and their means are over the cations. The mean bond length averages each kind of bond's median. The formation energy is from the elements' crystals and molecules, whose runs had their own cutoff and k-meshes, with no correction. The electrons' responses are plain r²SCAN's. The spectrum is of independent electrons on a finer mesh, with the empty bands raised by HSE06's shift. Tauc's line is fitted where α is 30,000 to 200,000 per cm, and no gap is given where it ends well below the cells' lowest transitions. The index is at 633 nm, from ε∞ in a finite field, with that spectrum's dispersion.", "check_against_measurements": {"summary": "Against measurements on dense films and bulk glasses of oxides and oxynitrides, this method's mean error, and its root-mean-square error in a change, were: density 1% low and 5% (45 cases); Young's modulus 18% low and 21% (29 cases); index 1% high and 3% (34 cases); dielectric constant κ 3% low and 37% (76 cases); Tauc gap 13% low and 23% (31 cases, and 1 with no value). Over amorphous materials of all sorts, they were 1% high and 2% for 50 bond lengths, and 1% high and 13% for 53 coordination numbers. No formation energy or thermal conductivity was compared.", "properties": {"density": {"bar": "met", "least_change_taken_as_resolved": "12%"}, "Young's modulus": {"bar": "missed, with an error in a change of 21% (23% among films), against a bar of 11% and 64% for predicting no change", "least_change_taken_as_resolved": "26%"}, "refractive index": {"bar": "missed, with an error in a change of 4.1% among films, against a bar of 3.5% and 19% for predicting no change", "least_change_taken_as_resolved": "7%"}, "dielectric constant κ": {"bar": "missed, with an error in a change of 37% (45% among films), against a bar of 15% and 90% for predicting no change", "least_change_taken_as_resolved": "57%"}, "Tauc gap": {"bar": "missed, with an error in a change of 23%, against a bar of 9% and 39% for predicting no change", "least_change_taken_as_resolved": "26%"}, "mean bond length": {"bar": "missed, with an error in a change of 2.7% among films, against a bar of 2% and 22% for predicting no change", "least_change_taken_as_resolved": "4%"}, "mean coordination number": {"bar": "missed, with an error in a change of 13% (15% among films), against a bar of 10% and 69% for predicting no change", "least_change_taken_as_resolved": "17%"}}}, "density_g_per_cm3": {"mean": 4.095, "standard_error": 0.057, "cells": 5}, "youngs_modulus_gpa": {"mean": 119.119, "standard_error": 4.076, "cells": 5}, "refractive_index": {"mean": 2.406, "standard_error": 0.025, "cells": 4}, "static_dielectric_constant": {"mean": 29.018, "standard_error": 1.027, "cells": 4}, "tauc_gap_ev": {"mean": 4.03, "standard_error": 0.013, "cells": 4}, "mean_coordination": {"mean": 5.712, "standard_error": 0.082, "cells": 5}, "mean_bond_length_angstrom": {"mean": 1.956, "standard_error": 0.007, "cells": 5}, "formation_energy_ev_per_atom": {"mean": -3.192, "standard_error": 0.004, "cells": 5}, "reuss_lower_bound_on_youngs_modulus_gpa": 109.321, "neighbours": {"Nb": {"O": {"number": 6.2, "median_distance_angstrom": 2.012}}, "O": {"Nb": {"number": 0.555, "median_distance_angstrom": 2.012}, "Ti": {"number": 2.173, "median_distance_angstrom": 1.942}}, "Ti": {"O": {"number": 5.6, "median_distance_angstrom": 1.942}}}, "spectrum": {"note": "Near and below the gap it includes the defect states that so fast a quench leaves.", "photon_energy_ev": [3.0, 3.5, 4.0, 4.5, 5.0, 5.5, 6.0, 6.5, 7.0], "epsilon_2": [0.0, 0.0, 0.022, 1.369, 5.007, 7.12, 7.448, 6.924, 6.182]}, "notes_on_the_results": {"remarks": ["Cell 6 gave no relaxation. The relaxation stalled.", "HSE06's highest filled and lowest empty levels at Γ, which may be a defect's, lie 3.99, 3.98, 4.05, 4.19 eV apart in the cells. It puts the six levels on each side of the gap 1.16 eV further apart, on average, than r²SCAN does.", "Tauc's line is fitted to the cells' mean r²SCAN spectrum of independent electrons, raised by that much, where α is 30,000 to 200,000 cm⁻¹. α first reaches 10,000 cm⁻¹ at 4.20 eV and 100,000 cm⁻¹ at 4.55 eV.", "The cells' own indices are 2.342, 2.391, 2.431, 2.458, and those cells' mean density is 4.119 g/cm³."]}, "run_times": ["melt and quench on the learned potential PET-MAD-S 1.6 (with VASP's single points, to correct its pressure), 6 runs (99 atoms): 4,965 to 7,181 s each on 4 vCPUs (AMD EPYC, Intel Xeon).", "r²SCAN+rVV10 relaxation in VASP, 6 runs (99 atoms): 781 to 6,921 s each on 16 vCPUs (AMD EPYC, Intel Xeon).", "r²SCAN response to a field in VASP, 4 runs (99 atoms): 1,360 to 3,666 s each on 16 vCPUs (AMD EPYC, Intel Xeon).", "r²SCAN+rVV10 force constants in VASP, 4 runs (99 atoms): 1,073 to 2,251 s each on 16 vCPUs (AMD EPYC, Intel Xeon).", "r²SCAN+rVV10 elastic constants in VASP, 5 runs (99 atoms): 1,190 to 3,271 s each on 16 vCPUs (AMD EPYC).", "HSE06 levels in VASP, 4 runs (99 atoms): 205 to 388 s each on 16 vCPUs (AMD EPYC).", "r²SCAN optical spectrum in VASP, 4 runs (99 atoms): 600 to 1,587 s each on 16 vCPUs (AMD EPYC)."]}